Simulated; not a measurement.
{"formula": "TiS2", "space_group": "P-3m1", "property": "point defect", "of": {"defect": "Tm on Ti's site"}, "method": {"name": "HSE06 supercell at one k-point, with the atoms held where r²SCAN+rVV10 left them after a search in PBEsol, and corrected for its size, with the 4f electrons of Tm held in the core, as many as Tm³⁺ has", "program": "VASP 6.6.1, with our DFT code for the band gap and the permittivities, and pydefect 0.10.1 for the correction", "known_error": "This sort of defect wasn't checked systematically, but donors' levels deeper than 0.1 eV were 0.3 eV from measured ones on average, and anion vacancies' 0.5 eV; any level at which the 4f shell of Tm gains or loses an electron is missing, and so is any charge that needs one."}, "notes": ["Charges from +1 to −1 were calculated, in a supercell of 54 atoms whose images lie 10.2 Å apart. There, at one mean-value k-point, away from Γ, VASP relaxed seven defect structures with PBEsol, and then, with r²SCAN+rVV10, the best at each charge that the defect held. A relaxation stops, often at its first step in the second functional, once it is predicted to gain under 4 meV more in the first or 8 meV in the second, and that gain is counted. One that runs out of steps may have up to 50 meV left. The size correction (after Kumagai and Oba) uses a static permittivity of 9 to 163 by axis.", "The 4f electrons of Tm are held in the core, so any band edge, level or trapping that they would bring is left out.", "Only the nearest neighbours are listed, so longer bonds may be left out."], "caution": "Some of these results are doubtful; see the notes after them.", "structure": {"cell": {"a": 3.411, "c": 5.74}, "sites": [["Ti", "1a", 0, 0, 0], ["S", "2d", "1/3", "2/3", 0.2448]], "relaxed_in": "r²SCAN+rVV10", "starting_structure": "a measured one from the Crystallography Open Database"}, "values": {"host_band_gap_eV": 0.62, "stable_charges": [0, -1], "further_charges_may_be_stable": true, "transition_levels": [{"charges": "0/-1", "above_valence_band_eV": null, "below_conduction_band_eV": null}]}, "ground_state": {"method": "r²SCAN+rVV10", "program": "our DFT code", "energy_above_hull_meV_per_atom": 0, "magnetic_order": "none"}, "notes_on_the_results": {"notes": ["VASP then ran HSE06 on two of the defect's structures and on the perfect cell, with the atoms held. Those are the states that were stable in r²SCAN or might become so, and the hybrid hasn't tested any other charge. The valence-band top is the perfect cell's highest level, moved by r²SCAN's step from its k-point to the true top, and the gap of 0.6 eV is HSE06's by our DFT code.", "As the Fermi level rises through the gap, the defect's charge goes from 0 to −1. (0/−1) isn't settled: at a charge of 0, not every starting structure settled in the search for a distortion that traps its hole. It isn't known whether the defect can turn positive.", "Counting from the valence-band top, the study from r²SCAN+rVV10's energies, in the same gap, has (0/−1) not settled.", "At a charge of −1, it has 6 S at 2.58 Å, where Ti had 6 S at 2.42 Å.", "These further numbers aren't settled. By HSE06's own states, at 0 and −1, (0/−1) lies 0.17 eV inside the valence band. The energy of so spread a hole depends on the cell. At its one k-point, the perfect crystal's highest filled level lies 0.41 eV below the valence-band top, and the hole gains up to 0.13 eV by exchange with itself.", "The remaining notes are on the crystal's structure and ground state.", "In r²SCAN+rVV10, a gap as narrow as this crystal's is often half the real one, or less."]}, "run_times": {"this_property": ["Our DFT code, r²SCAN single point, 2 runs (3 atoms): 4 s (196 k-points) and 5 s (847 k-points) on 4 vCPUs (AMD EPYC).", "Our DFT code, r²SCAN single point with band energies, 4 runs (3 atoms): from 4 s (450 k-points, bands at 6 k-points) to 6 s (450 k-points, bands at 232 k-points) on 4 vCPUs (AMD EPYC), summing to 20 s.", "Our DFT code, HSE06 single point with band energies (3 atoms, 288 k-points, bands at 3 k-points): 19 s on 16 vCPUs (AMD EPYC).", "Our DFT code, HSE06 single point (3 atoms, 288 k-points): 8 s on 16 vCPUs (AMD EPYC).", "Our DFT code, r²SCAN DFPT Γ-point phonons, permittivity and Born charges with their ground state (3 atoms, 847 k-points, 1,372-point k-mesh for the density and further k-points of its own for the field's response): 27 s on 16 vCPUs (AMD EPYC).", "pydefect, finite-size charge corrections, 7 runs: 3 to 4 s each on 4 vCPUs (AMD EPYC), summing to 26 s.", "Its runs, timed or not, include those on the perfect crystal, and the semilocal search for the defect's structures."]}}